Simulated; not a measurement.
{"formula": "Li2Cd3(SeO3)4", "space_group": "P-1", "property": "refractive index and optical absorption", "method": {"name": "r²SCAN by independent particles, moved to HSE06's gap, without excitons, local fields, phonons or spin–orbit coupling", "program": "dft", "known_error": "In our tests on 54 crystals with direct gaps over 1.2 eV, it missed the refractive index measured below the gap by 3% on average, while Abbe numbers were about a quarter too high, and absorption near the edge was often only half the measured."}, "notes": ["Coordinates of k are in the reciprocal axes of the conventional cell.", "The remaining notes are on the crystal's structure and ground state.", "The gap in r²SCAN is typically 20 to 30% too narrow, by our tests."], "values": {"refractive_index_at_long_wavelengths": 1.82, "electronic_permittivity": 3.3, "refractive_index_at_589_nm": 1.85, "refractive_index_at_589_nm_by_polarisation": {"at 25° from a": 1.81, "nearly perpendicular to the ac plane": 1.86, "at 22° from c": 1.87}, "birefringence_at_long_wavelengths": 0.06, "birefringence_at_589_nm": 0.064, "abbe_number": 36, "onset_of_direct_absorption_at_1_per_μm_eV": 5.25, "onset_above_band_gap_eV": 0.21, "onset_of_direct_absorption_at_10_per_μm_eV": 5.73, "direct_absorption_at_589_nm_per_μm": 0, "efficiency_of_an_ideal_solar_cell_0.5_μm_thick_by_direct_absorption_percent": 0.0}, "structure": {"cell": {"a": 7.682, "b": 8.596, "c": 10.838, "alpha": 103.74, "beta": 92.41, "gamma": 115.38}, "sites": [["Li", "2i", 0.1038, 0.4568, 0.0826], ["Li", "2i", 0.2051, 0.4534, 0.5657], ["Cd", "1a", 0, 0, 0], ["Cd", "1b", 0, 0, 0.5], ["Cd", "2i", 0.3169, 0.3854, 0.8377], ["Cd", "2i", 0.3474, 0.2836, 0.291], ["Se", "2i", 0.0688, 0.7322, 0.7067], ["Se", "2i", 0.1399, 0.8158, 0.2272], ["Se", "2i", 0.479, 0.7512, 0.4289], ["Se", "2i", 0.4867, 0.7876, 0.0181], ["O", "2i", 0.0015, 0.3639, 0.8996], ["O", "2i", 0.023, 0.5183, 0.6583], ["O", "2i", 0.0476, 0.182, 0.6946], ["O", "2i", 0.0677, 0.27, 0.1679], ["O", "2i", 0.0926, 0.2555, 0.4041], ["O", "2i", 0.1968, 0.9893, 0.1601], ["O", "2i", 0.2767, 0.1611, 0.9313], ["O", "2i", 0.3129, 0.0584, 0.5116], ["O", "2i", 0.3833, 0.6048, 0.0748], ["O", "2i", 0.4183, 0.6835, 0.5626], ["O", "2i", 0.4435, 0.6813, 0.8578], ["O", "2i", 0.4391, 0.4017, 0.6481]], "relaxed_in": "r²SCAN", "starting_structure": "a measured one from the Crystallography Open Database"}, "ground_state": {"method": "r²SCAN", "program": "dft", "energy_above_hull_meV_per_atom": 1, "magnetic_order": "none"}, "notes_on_the_results": {"notes": ["Every transition is moved up by 0.97 eV, which makes the least direct gap 5.23 eV, as in HSE06. The band gap in HSE06 is 5.04 eV, and without phonons nothing is absorbed between the two.", "The transition across r²SCAN's least direct gap, at the zone-boundary point k = (0, 0.5, 0), is weak: its Kane energy 2|p|²/m is 0.23 eV, as a mean over polarisations. The first transition at that point whose mean Kane energy is 1 eV or more lies 0.88 eV higher.", "The polarisations' onsets lie close together: their spread, from where one reaches 1 per μm to where all do, is 0.06 eV.", "Up to 12 eV, the mean ε₂, smoothed by 0.1 eV, has a peak of 3.9 at 6.9 eV.", "The onsets share the error of HSE06's gap. In our tests on crystals other than halides to which it gave 4 to 6 eV, HSE06 missed 14 measured band gaps by 0.4 eV on average, nearly always too narrow, and 28 edges of absorption by as much, either way."]}, "run_times": {"this_property": ["HSE06 single point with band energies (42 atoms, 12 k-points, bands at 8 k-points): 47 s on 32 vCPUs (AMD EPYC).", "r²SCAN single point with independent-particle optics (42 atoms, 32 k-points, 332 bands, k·p interpolation between the k-points): 1.8 min on 16 vCPUs (AMD EPYC).", "r²SCAN single point with independent-particle optics (42 atoms, 32 k-points, 1 k-point for the optics, 74 empty bands): 44 s on 16 vCPUs (AMD EPYC).", "Together these used 66 vCPU-minutes."]}}